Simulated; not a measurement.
{"formula": "La2RhPtSi4", "space_group": "Amm2", "property": "Bader charges", "method": {"name": "r²SCAN, with Bader's analysis of the density", "program": "our DFT code", "known_error": "In our tests on over 100 crystals, our DFT code's and VASP's mean charges of an element differed by 0.01 e in the median, and by about 0.3 e at most, in perchlorates, where our DFT code's match a calculation with all the electrons."}, "notes": ["Sites are numbered by element in the order of the structure's list, and are given only where an element's atoms differ by 0.05 e or more.", "A Bader charge is not an oxidation state: in a salt it's usually smaller, and in an alloy it also counts how the atoms share the space.", "Our own script averages the atoms' charges, and gives any maximum of the density on a bond between two like atoms of a non-metal or metalloid to those atoms.", "Electrons between the atoms, as in an electride, count as an atom's unless the density has a maximum there.", "The values leave out spin–orbit coupling.", "The remaining notes are on the crystal's structure and ground state.", "The magnetic orders were compared without spin–orbit coupling, which is strong on Rh, and can change which is lowest."], "caution": "The crystal's structure or ground state is in some doubt; see the notes after the results.", "values": {"mean_charges_e": {"La": 1.48, "Rh": -0.79, "Pt": -1.39, "Si": -0.2}, "charges_of_unlike_sites_e": {"Si1": -0.81, "Si2": 0.42, "Si3": 0.43, "Si4": -0.82}, "mean_basin_volumes_Å3": {"La": 21.0, "Rh": 18.9, "Pt": 22.1, "Si": 17.6}}, "structure": {"cell": {"a": 4.165, "b": 4.268, "c": 17.27}, "sites": [["La", "2a", 0, 0, 0], ["La", "2b", 0.5, 0, 0.2017], ["Rh", "2a", 0, 0, 0.3497], ["Pt", "2b", 0.5, 0, 0.8521], ["Si", "2a", 0, 0, 0.6365], ["Si", "2a", 0, 0, 0.779], ["Si", "2b", 0.5, 0, 0.4221], ["Si", "2b", 0.5, 0, 0.5647]], "relaxed_in": "r²SCAN", "starting_structure": "a calculated one from the Open Quantum Materials Database"}, "ground_state": {"method": "r²SCAN", "program": "our DFT code", "energy_above_hull_meV_per_atom": 85, "magnetic_order": "ferromagnetic", "kind_of_order_is_decided_in_this_method": false}, "notes_on_the_results": {"notes": ["The remaining notes are on the crystal's structure and ground state.", "The magnetic order is undecided, since the lowest states are too close to rank with confidence. DFT often gives a metal weak moments that the real one lacks, so this one's may not be real."]}, "run_times": {"this_property": ["Our DFT code, r²SCAN single point with Bader charges (8 atoms, 576 k-points, spin-polarised): 49 s on 16 vCPUs (AMD EPYC)."]}}